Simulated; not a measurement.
{"formula": "Cs2TeBr", "space_group": "Cmcm", "property": "band gap", "method": {"name": "HSE06, without phonons or spin–orbit coupling, but for the values that name the coupling", "program": "dft", "known_error": "In our tests HSE06 closed several narrow gaps, of up to 0.3 eV, and an optical one of 0.75 eV. A zero can also be false where the real crystal has a lower symmetry."}, "notes": ["The calculation keeps the crystal's symmetry, so it could miss a gap that needs orbitals or charges to order, or atoms to pair."], "caution": "The crystal's structure or ground state is in some doubt; see the notes after the results.", "values": {"band_gap_eV": 0.0, "band_gap_with_spin_orbit_eV": 0.0}, "structure": {"cell": {"a": 5.261, "b": 27.658, "c": 5.578}, "sites": [["Cs", "4c", 0, 0.0666, 0.25], ["Cs", "4c", 0, 0.3202, 0.25], ["Te", "4c", 0, 0.4782, 0.25], ["Br", "4c", 0, 0.1929, 0.25]], "relaxed_in": "r²SCAN+rVV10", "starting_structure": "a calculated one from the Alexandria database"}, "ground_state": {"method": "r²SCAN+rVV10", "program": "dft", "energy_above_hull_meV_per_atom": 128, "band_gap_eV": 0.0, "band_gap_with_spin_orbit_eV": 0.0, "magnetic_order": "none"}, "notes_on_the_results": {"notes": ["The valence and conduction bands overlap, by at least 0.10 eV.", "When HSE06 is made self-consistent with spin–orbit coupling, any gap is still under 0.05 eV.", "The remaining notes are on the crystal's structure and ground state.", "The ground state's bands, in r²SCAN+rVV10, touch or overlap only slightly, and that functional can close a real gap."]}, "run_times": {"this_property": ["HSE06 single point with band energies (8 atoms, 60 k-points, bands at 8 k-points): 20 s on 32 vCPUs (Intel Xeon).", "HSE06+SOC single point with band energies (8 atoms, 60 k-points, bands at 2 k-points): 2.1 min on 32 vCPUs (Intel Xeon).", "Together these used 79 vCPU-minutes."]}}